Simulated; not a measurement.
{"formula": "CdSO4·H2O", "space_group": "P2_1/c", "property": "point defect", "of": {"defect": "H vacancy", "site": ["H", "4e", 0.4267, 0.0696, 0.3003]}, "method": {"name": "r²SCAN supercell at one k-point, searched from several starting structures in PBEsol, corrected for its size, and set against HSE06's band edges", "program": "VASP 6.6.1, with our DFT code for the band edges and the permittivity, and pydefect 0.10.1 for the correction"}, "notes": ["The remaining notes are on the crystal's structure and ground state.", "The gap in r²SCAN is typically 20 to 30% too narrow, by our tests."], "caution": "Some of these results are doubtful; see the notes after them.", "values": {"host_band_gap_eV": 5.62, "stable_charges": [1, 0, -1], "transition_levels": [{"charges": "+1/0", "above_valence_band_eV": 0.96, "below_conduction_band_eV": 4.66}, {"charges": "0/-1", "above_valence_band_eV": 1.69, "below_conduction_band_eV": 3.94}], "formation_energy_with_fermi_level_at_valence_band_top_eV": {"+1": 1.15, "0": 2.11, "-1": 3.8}, "formation_energy_with_fermi_level_in_mid_gap_eV": 0.98, "growth_for_these_energies": {"favours_the_defect": "most", "chemical_potentials_from_elements_at_0_K_eV": {"H": -1.1}, "in_equilibrium_with": ["O₂ gas at 1000 K and 1 bar", "solid CdSO₄ from the Materials Project"]}, "opposite_growth": {"chemical_potentials_from_elements_at_0_K_eV": {"H": -0.71}, "in_equilibrium_with": ["H₂ gas at 1000 K and 1 bar"], "adds_to_formation_energy_eV": 0.39}, "unpaired_electrons": {"+1": 0, "0": 1, "-1": 0}, "capture_of_a_carrier": {"charge_before": 0, "captures": "electron", "zero_phonon_line_eV": 3.94, "relaxation_energy_eV": 1.38, "mean_phonon_energy_meV": 98, "huang_rhys_factor": null, "classical_barrier_to_nonradiative_capture_eV": 1.19, "emission_peak_if_radiative_eV": 2.56, "emission_width_at_300_K_eV": 0.88}}, "structure": {"cell": {"a": 7.646, "b": 7.438, "c": 8.168, "beta": 122.5}, "sites": [["Cd", "4e", 0.2162, 0.2389, 0.4547], ["H", "4e", 0.2071, 0.5199, 0.6908], ["H", "4e", 0.4267, 0.0696, 0.3003], ["S", "4e", 0.2562, 0.6185, 0.2425], ["O", "4e", 0.1135, 0.7356, 0.6148], ["O", "4e", 0.1328, -0.0001, 0.7885], ["O", "4e", 0.2771, 0.098, 0.235], ["O", "4e", 0.3302, 0.5142, 0.1349], ["O", "4e", 0.4351, 0.6979, 0.4161]], "relaxed_in": "r²SCAN", "starting_structure": "a calculated one from the Materials Project"}, "ground_state": {"method": "r²SCAN", "program": "our DFT code", "energy_above_hull_meV_per_atom": 0, "magnetic_order": "none"}, "notes_on_the_results": {"notes": ["Charges from +1 to −1 were calculated, in a supercell of 108 atoms whose images lie 10.6 Å apart. There, at one mean-value k-point, away from Γ, VASP relaxed about eleven defect structures with PBEsol, and then, with r²SCAN, the best at each charge that the defect held. A relaxation stops, often at its first step in the second functional, once it is predicted to gain under 4 meV more in the first or 8 meV in the second, and that gain is counted. One that runs out of steps may have up to 50 meV left. The size correction (after Kumagai and Oba) uses a static permittivity of 6.5 to 7.8 by axis. Of two sites it is on the one that is lowest at a charge of −1, by 0.03 eV in PBEsol. Its other charges were started only there, and on another site its levels may differ.", "Aligned by the mean electrostatic potential, HSE06's valence-band top lies 0.81 eV below r²SCAN's, and its conduction-band bottom 0.42 eV above r²SCAN's, whose gap is 4.39 eV with the supercell's settings. Unless it is said below, a deep level stays put while those edges move, so its depth changes by that edge's shift.", "At a charge of −1, its nearest O (at first 0.99 Å away) moves about 0.15 Å outwards. At a charge of 0, with one unpaired electron and 74% of the atoms' spin on one O, its nearest O (at first 0.99 Å away) moves by under 0.05 Å on average. At a charge of +1, its nearest O (at first 0.99 Å away) moves about 0.55 Å inwards, and two O have formed a bond of 1.47 Å.", "At a charge of 0 the defect can capture an electron from the conduction-band bottom, which frees 3.94 eV. The atoms then move, by 4.1 amu^½ Å in mass-weighted distance, and give 1.38 eV to phonons, so the emission peaks at 2.56 eV. Of that relaxation, 0.41 eV is the correction for the cell's size, mostly for the ions' polarisation beyond it. The motion and its forces are only those within the cell. By the forces that set off that motion, the phonons' mean energy is 98 meV, and so the Huang–Rhys factor is 14. That makes the band 0.86 eV wide at half its height in the cold, and 0.88 eV at 300 K. The two states' parabolas cross 1.2 eV up, which is the classical barrier to capture without light. Any error in HSE06's gap passes into these energies. Stiff modes rule the phonons' mean energy, and far softer ones the atoms' motion, so that Huang–Rhys factor can't be trusted. The electron is taken from its band's edge, though by this method it first traps itself in this crystal, by 0.25 eV, which would lower the zero-phonon line by as much. In our tests in GaN, this method's emission peaks were 0.15 to 0.9 eV too low.", "H₂ and O₂ are taken as no richer than at 1000 K and 1 bar, and all else is at 0 K. With the Fermi level less than 1.83 eV below the conduction-band bottom its energy is below zero, so it would form until it had pushed the Fermi level back.", "By this method, the last hole at a charge of +1 is bound hardly more deeply, if at all, than one that traps itself in the perfect crystal, which gains 0.85 eV with its self-interaction avoided. So it may belong or pass to the host, and that charge may not be stable. HSE06 often makes so wide a gap too narrow, by a few tenths of an eV or, in the widest, by over 2 eV, so levels may lie further from one edge or both than is given, and one just inside the true gap may be missed. The edges' error also passes into the formation energies of charged states, and of those with a shallow or localised carrier.", "At positive charges the search also started with the atom that has lost its H bonded to a neighbouring one. The sites were compared without such starts, which only the reported one had. Where that left a charge with several likely forms, r²SCAN relaxed each, and chose among them. A lower form that none of the starts leads to isn't ruled out."], "on_the_method": {"known_error": "This sort of defect wasn't checked systematically, but donors' levels deeper than 0.1 eV were 0.4 eV from measured ones on average, and anion vacancies' 0.6 eV; formation energies were 0.5 eV off for Schottky and Frenkel pairs, nearly all in halides, and a like calculation of neutral oxygen vacancies was 0.8 eV off."}}, "run_times": {"this_property": ["Our DFT code, r²SCAN single point (36 atoms, 3×3×3 k-mesh): 8 s on 4 vCPUs (AMD EPYC).", "Our DFT code, HSE06 single point (36 atoms, 20 k-points): 95 s on 16 vCPUs (AMD EPYC).", "Our DFT code, r²SCAN single point with band energies (36 atoms, 48 k-points, bands at 4 k-points): 8 s on 16 vCPUs (AMD EPYC).", "Our DFT code, r²SCAN DFPT Γ-point phonons, permittivity and Born charges with their ground state (36 atoms, 3×3×3 k-mesh, further k-points of its own for the field's response): 82 s on 16 vCPUs (AMD EPYC).", "pydefect, finite-size charge corrections, 13 runs: 2 to 3 s each on 4 vCPUs, summing to 29 s.", "Its runs, timed or not, include those on the perfect crystal, and any on an element, but not those behind its hull of competing phases."]}}